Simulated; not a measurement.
{"formula": "Co5SbO8", "space_group": "C2/c", "property": "phonon spectrum", "method": {"name": "harmonic phonons by finite displacements in r²SCAN+U", "program": "The DFT code for the forces and phonopy 4.13 for the interpolation, with our own scripts for the force constants and sums", "known_error": "In our tests of r²SCAN on magnetic insulators, mostly with a U, the highest optical frequency at Γ, without any longitudinal shift, was typically 1% from the measured one and at worst 35% (17 crystals), and the entropy, which lacks the spins' part, up to 22% too low (4)."}, "notes": ["The force constants are from frozen waves at 6 distinct wavevectors, on a superlattice that is at least 11 Å across.", "The sums over the modes are given whether or not the crystal survives to each temperature, and leave out anharmonicity, thermal expansion and the spins' part.", "The forces are those of its calculated ferrimagnetic order at 0 K.", "An instability between the calculated wavevectors could be missed, as could a weak one to a uniform strain.", "The Debye temperature is that of a Debye spectrum with the same mean frequency, and can lie far from the usual one, which rests on the sound waves.", "The dispersion's lines are in the reciprocal axes of the conventional cell, and run from Γ up to the wave that doubles the primitive cell. A point with * is interpolated, which is least sure for the lowest branches, and can make a real mode imaginary. Without the LO–TO splitting, its longitudinal modes may be too low at ζ = 0, and any interpolated point is less sure.", "Wavevectors q are in the reciprocal axes of the conventional cell.", "The values leave out spin–orbit coupling.", "The remaining notes are on the crystal's structure and ground state.", "In our tests on oxides, the gap in r²SCAN with a U missed measured ones by 0.5 eV on average, and was about as often too wide as too narrow.", "r²SCAN+U can choose the wrong magnetic order, or give one to a crystal that really has none."], "caution": "Some of these results are doubtful; see the notes after them.", "values": {"has_imaginary_modes": false, "highest_frequency_cm-1": 676, "optical_frequencies_at_gamma_cm-1": [95, 96, 97, 97, 122, 132, 136, 136, 148, 157, 163, 163, 176, 177, 181, 184, 184, 196, 202, 206, 211, 213, 218, 230, 235, 249, 258, 259, 260, 292, 294, 297, 298, 300, 301, 301, 308, 312, 319, 330, 338, 346, 349, 351, 356, 373, 376, 404, 413, 426, 428, 437, 442, 443, 451, 452, 454, 469, 475, 481, 483, 484, 506, 514, 526, 534, 538, 557, 559, 562, 568, 568, 582, 588, 594, 611, 620, 663, 666, 667, 670], "frequencies_at_zone_boundary_cm-1": {"q = (0, 0, 1/2)": [51, 51, 52, 52, 116, 116, 122, 122, 126, 126, 132, 132, 161, 161, 170, 170, 170, 170, 181, 181, 195, 195, 198, 198, 217, 217, 224, 224, 271, 271, 276, 276, 278, 278, 294, 294, 301, 301, 307, 307, 332, 332, 337, 337, 340, 340, 344, 344, 397, 397, 401, 401, 420, 420, 435, 435, 462, 462, 463, 463, 469, 469, 488, 488, 511, 511, 534, 534, 538, 538, 549, 549, 573, 573, 584, 584, 602, 602, 618, 618, 668, 668, 670, 670], "q = (1, 0, 0)": [75, 81, 108, 117, 118, 119, 124, 127, 133, 143, 164, 164, 166, 168, 168, 169, 174, 182, 184, 186, 198, 200, 205, 208, 209, 214, 230, 234, 246, 256, 272, 276, 279, 279, 285, 287, 294, 296, 319, 331, 335, 337, 343, 347, 357, 358, 363, 374, 389, 390, 391, 393, 407, 411, 424, 438, 457, 464, 471, 472, 476, 479, 488, 500, 506, 508, 510, 528, 541, 549, 557, 569, 572, 572, 579, 584, 594, 609, 620, 627, 645, 664, 667, 671], "q = (1/2, 1/2, 1/2)": [78, 84, 106, 112, 115, 121, 121, 123, 130, 149, 158, 165, 165, 166, 167, 173, 179, 184, 186, 189, 202, 202, 204, 205, 213, 219, 234, 241, 243, 253, 258, 260, 276, 282, 285, 292, 292, 294, 321, 325, 338, 343, 348, 352, 352, 362, 370, 372, 380, 390, 393, 402, 407, 417, 424, 438, 455, 462, 468, 472, 479, 481, 488, 500, 508, 508, 521, 528, 534, 548, 554, 560, 566, 576, 577, 582, 603, 619, 622, 636, 640, 657, 666, 670], "q = (1/2, 1/2, 0)": [89, 92, 104, 111, 118, 123, 130, 135, 142, 143, 146, 157, 157, 165, 168, 175, 175, 180, 184, 186, 192, 195, 205, 207, 212, 220, 232, 246, 249, 251, 266, 271, 274, 276, 284, 287, 305, 308, 309, 314, 335, 339, 347, 353, 353, 359, 366, 371, 391, 391, 400, 405, 415, 417, 424, 435, 445, 461, 466, 471, 476, 483, 486, 502, 507, 510, 515, 535, 538, 545, 552, 566, 567, 574, 574, 581, 598, 614, 629, 637, 651, 653, 666, 667], "q = (1, 0, 1/2)": [90, 90, 107, 107, 125, 125, 134, 134, 144, 144, 152, 152, 159, 159, 167, 167, 175, 175, 185, 185, 190, 190, 205, 205, 216, 216, 232, 232, 264, 264, 269, 269, 281, 281, 286, 286, 306, 306, 310, 310, 338, 338, 344, 344, 354, 354, 375, 375, 378, 378, 408, 408, 421, 421, 432, 432, 449, 449, 460, 460, 476, 476, 500, 500, 504, 504, 523, 523, 542, 542, 560, 560, 575, 575, 581, 581, 602, 602, 625, 625, 658, 658, 665, 665]}, "dispersion_cm-1": {"(ζ, 0, 0)": {"ζ = 0": [0, 0, 0, 95, 96, 97, 97, 122, 132, 136, 136, 148, 157, 163, 163, 176, 177, 181, 184, 184, 196, 202, 206, 211, 213, 218, 230, 235, 249, 258, 259, 260, 292, 294, 297, 298, 300, 301, 301, 308, 312, 319, 330, 338, 346, 349, 351, 356, 373, 376, 404, 413, 426, 428, 437, 442, 443, 451, 452, 454, 469, 475, 481, 483, 484, 506, 514, 526, 535, 538, 557, 559, 562, 568, 568, 582, 588, 594, 611, 620, 663, 666, 667, 670], "ζ = 1/2*": [48, 49, 97, 100, 114, 116, 128, 132, 134, 137, 142, 152, 157, 165, 166, 170, 172, 176, 178, 187, 198, 199, 202, 208, 210, 225, 233, 235, 253, 264, 268, 271, 283, 287, 291, 296, 301, 301, 309, 318, 321, 326, 334, 342, 346, 351, 353, 375, 386, 386, 397, 406, 413, 427, 431, 441, 451, 458, 462, 465, 469, 479, 480, 490, 499, 510, 519, 531, 540, 550, 552, 563, 572, 573, 578, 585, 590, 602, 606, 620, 659, 661, 668, 674], "ζ = 1": [75, 81, 108, 117, 118, 119, 124, 127, 133, 143, 164, 164, 166, 168, 168, 169, 174, 182, 184, 186, 198, 200, 205, 208, 209, 214, 230, 234, 246, 256, 272, 276, 279, 279, 285, 287, 294, 296, 319, 331, 335, 337, 343, 347, 357, 358, 363, 374, 389, 390, 391, 393, 407, 411, 424, 438, 457, 464, 471, 472, 476, 479, 488, 500, 506, 508, 510, 528, 541, 549, 557, 569, 572, 572, 579, 584, 594, 609, 620, 627, 645, 664, 667, 671]}, "(0, ζ, 0)": {"ζ = 0": [0, 0, 0, 95, 96, 97, 97, 122, 132, 136, 136, 148, 157, 163, 163, 176, 177, 181, 184, 184, 196, 202, 206, 211, 213, 218, 230, 235, 249, 258, 259, 260, 292, 294, 297, 298, 300, 301, 301, 308, 312, 319, 330, 338, 346, 349, 351, 356, 373, 376, 404, 413, 426, 428, 437, 442, 443, 451, 452, 454, 469, 475, 481, 483, 484, 506, 514, 526, 535, 538, 557, 559, 562, 568, 568, 582, 588, 594, 611, 620, 663, 666, 667, 670], "ζ = 1/2*": [66, 99, 108, 120, 122, 124, 125, 134, 136, 144, 151, 152, 155, 160, 164, 167, 169, 170, 183, 190, 191, 205, 207, 211, 222, 231, 235, 237, 247, 254, 257, 268, 276, 280, 283, 285, 291, 301, 318, 319, 330, 337, 338, 347, 354, 364, 372, 375, 386, 393, 395, 403, 416, 420, 424, 427, 442, 458, 461, 471, 476, 482, 483, 495, 505, 513, 521, 533, 538, 546, 551, 558, 568, 571, 576, 580, 600, 620, 627, 640, 644, 646, 666, 670], "ζ = 1": [75, 81, 108, 117, 118, 119, 124, 127, 133, 143, 164, 164, 166, 168, 168, 169, 174, 182, 184, 186, 198, 200, 205, 208, 209, 214, 230, 234, 246, 256, 272, 276, 279, 279, 285, 287, 294, 296, 319, 331, 335, 337, 343, 347, 357, 358, 363, 374, 389, 390, 391, 393, 407, 411, 424, 438, 457, 464, 471, 472, 476, 479, 488, 500, 506, 508, 510, 528, 541, 549, 557, 569, 572, 572, 579, 584, 594, 609, 620, 627, 645, 664, 667, 671]}, "(0, 0, ζ)": {"ζ = 0": [0, 0, 0, 95, 96, 97, 97, 122, 132, 136, 136, 148, 157, 163, 163, 176, 177, 181, 184, 184, 196, 202, 206, 211, 213, 218, 230, 235, 249, 258, 259, 260, 292, 294, 297, 298, 300, 301, 301, 308, 312, 319, 330, 338, 346, 349, 351, 356, 373, 376, 404, 413, 426, 428, 437, 442, 443, 451, 452, 454, 469, 475, 481, 483, 484, 506, 514, 526, 535, 538, 557, 559, 562, 568, 568, 582, 588, 594, 611, 620, 663, 666, 667, 670], "ζ = 1/4*": [26, 26, 63, 75, 75, 113, 113, 123, 130, 135, 135, 152, 154, 164, 164, 173, 175, 177, 178, 185, 188, 193, 208, 208, 211, 213, 228, 230, 260, 266, 267, 275, 285, 287, 290, 299, 300, 302, 305, 306, 323, 323, 332, 339, 345, 345, 348, 349, 382, 384, 408, 412, 420, 421, 439, 446, 453, 453, 456, 467, 470, 478, 484, 487, 491, 508, 512, 534, 535, 538, 551, 554, 567, 572, 574, 582, 587, 596, 602, 638, 664, 667, 670, 672], "ζ = 1/2": [51, 51, 52, 52, 116, 116, 122, 122, 126, 126, 132, 132, 161, 161, 170, 170, 170, 170, 181, 181, 195, 195, 198, 198, 217, 217, 224, 224, 271, 271, 276, 276, 278, 278, 294, 294, 301, 301, 307, 307, 332, 332, 337, 337, 340, 340, 344, 344, 397, 397, 401, 401, 420, 420, 435, 435, 462, 462, 463, 463, 469, 469, 488, 488, 511, 511, 534, 534, 538, 538, 549, 549, 573, 573, 584, 584, 602, 602, 618, 618, 668, 668, 670, 670]}}, "density_of_states": {"bin_width_cm-1": 40, "percent_of_modes": [0, 1, 4, 10, 10, 7, 6, 8, 7, 6, 6, 7, 6, 6, 7, 4, 5]}, "mean_frequency_cm-1": 350, "mean_frequency_by_element_cm-1": {"Co": 215, "Sb": 237, "O": 449}, "debye_temperature_of_the_mean_frequency_K": 672, "widest_gap_cm-1": 0, "zero_point_energy_meV_per_atom": 65.1, "vibrational_free_energy_meV_per_atom": {"50 K": 65, "100 K": 64, "200 K": 56, "298 K": 40, "600 K": -44, "1000 K": -211}, "vibrational_entropy_J_per_K_mol_atoms": {"50 K": 0.8, "100 K": 4.0, "200 K": 11.7, "298 K": 18.6, "600 K": 33.7, "1000 K": 45.9}, "isochoric_heat_capacity_J_per_K_mol_atoms": {"50 K": 2.2, "100 K": 7.3, "200 K": 15.2, "298 K": 19.3, "600 K": 23.3, "1000 K": 24.3}, "isochoric_specific_heat_at_298_K_J_per_g_K": 0.497, "mean_on_site_force_constant_N_per_m": {"Co": 194, "Sb": 571, "O": 208}, "rms_displacement_along_one_axis_at_298_K_Å": {"Co": 0.072, "Sb": 0.059, "O": 0.075}, "rms_displacement_along_one_axis_at_0_K_Å": {"Co": 0.04, "Sb": 0.029, "O": 0.053}, "rms_displacement_by_axis_at_298_K_Å": {"Co": {"a": 0.073, "b": 0.072, "c": 0.073}, "Sb": {"a": 0.06, "b": 0.059, "c": 0.057}, "O": {"a": 0.076, "b": 0.075, "c": 0.074}}}, "structure": {"cell": {"a": 10.343, "b": 5.952, "c": 10.682, "beta": 108.98}, "sites": [["Co", "4a", 0, 0, 0], ["Co", "4b", 0, 0.5, 0], ["Co", "4c", 0.25, 0.25, 0], ["Co", "8f", 0.1812, 0.2502, 0.298], ["Sb", "4e", 0, 0.7499, 0.25], ["O", "8f", 0.1124, 0.2344, 0.1038], ["O", "8f", 0.1146, 0.0181, 0.8719], ["O", "8f", 0.1138, 0.2446, 0.6302], ["O", "8f", 0.1163, 0.4786, 0.8694]], "relaxed_in": "r²SCAN+U (U = 2.3 eV on Co)", "starting_structure": "a calculated one from the Materials Project"}, "ground_state": {"method": "r²SCAN+U", "program": "dft", "energy_above_hull_meV_per_atom": 16, "magnetic_order": "ferrimagnetic", "kind_of_order_is_decided_in_this_method": false}, "notes_on_the_results": {"notes": ["No Born charges could be had, so the LO–TO splitting is left out near Γ, and the top of each band of modes may be too low. So may the highest frequency, and any gap between the bands may be too wide or not be real.", "The zone's boundary is listed only where a wave doubles the cell. The softest mode there has 56% of its kinetic energy on Co, 23% on O and 22% on Sb.", "The spectrum has no gap wider than 6 cm⁻¹."]}, "run_times": {"this_property": ["r²SCAN+U single point, 205 runs (spin-polarised): from 45 s (28 atoms, 192 k-points) to 23 min (56 atoms, 96 k-points) on 16 vCPUs, summing to 35 h.", "PBEsol+U single point, 2 runs (28 atoms, 32 k-points, spin-polarised): 38 to 52 s each on 4 vCPUs (Intel Xeon).", "PBEsol+U single point (14 atoms, 576 k-points, spin-polarised): 28 s on 16 vCPUs (Intel Xeon).", "PBEsol+U search for the lowest filling of the orbitals (28 atoms, 15 k-points, spin-polarised, light settings): 3.0 min on 4 vCPUs (Intel Xeon).", "PBEsol+U relaxation, 2 runs (28 atoms, spin-polarised): 42 s (288 k-points, 2 steps) and 1.9 min (120 k-points, 9 steps) on 16 vCPUs.", "PBEsol+U single point with band energies, 2 runs (14 atoms, 576 k-points, spin-polarised): 35 s (bands at 31 k-points) and 58 s (bands at 400 k-points) on 16 vCPUs (Intel Xeon).", "phonopy, phonon spectrum and thermal properties from given force constants (28 atoms): 5 s on 4 vCPUs (Intel Xeon).", "phonopy, phonon density of states from given force constants (28 atoms): 3 s on 4 vCPUs (Intel Xeon).", "phonopy, phonon dispersion from given force constants (28 atoms): 2 s on 4 vCPUs (Intel Xeon).", "Together these used 555 vCPU-hours."]}}